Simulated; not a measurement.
{"formula": "Ra3Hf2O7", "space_group": "I4/mmm", "property": "electric field gradients and quadrupole couplings", "method": {"name": "r²SCAN", "program": "dft", "known_error": "In our tests on 74 crystals, 83 quadrupole couplings of various elements lay typically 10% from the measured ones, and within 25% four times in five, though small ones can be far off."}, "notes": ["The gradients are for atoms at rest. Vzz is the tensor's principal value of largest size. A coupling is the size of eQVzz/h, for the isotope's tabulated quadrupole moment Q (Stone, IAEA, INDC(NDS)-0833, 2021). A site's number counts its element's sites in the structure's order.", "Spin–orbit coupling is left out, which can move the gradients at and beside Hf. In our tests it moved some heavy elements' by next to nothing, and Bi's in Bi₂Se₃ by over half.", "We haven't compared a gradient at Ra1 and Ra2 with measurement, so the known error doesn't cover it.", "The remaining notes are on the crystal's structure and ground state.", "Nearly all the compounds of Ra from which the hull is built are copies of like elements' compounds, so a missing competing phase is likelier than usual.", "The gap in r²SCAN is typically 20 to 30% too narrow, by our tests."], "structure": {"cell": {"a": 4.215, "c": 22.389}, "sites": [["Ra", "2a", 0, 0, 0], ["Ra", "4e", 0, 0, 0.1856], ["Hf", "4e", 0, 0, 0.4046], ["O", "2b", 0, 0, 0.5], ["O", "4e", 0, 0, 0.312], ["O", "8g", 0, 0.5, 0.095]], "relaxed_in": "r²SCAN", "starting_structure": "a guess, made by putting other elements into another crystal's structure, with its cell estimated from like compounds, by learned potentials and a fit to DFT's volumes"}, "values": {"sites": {"Ra1": {"Vzz_1e21_V_per_m2": 3.94, "asymmetry": 0.0}, "Ra2": {"Vzz_1e21_V_per_m2": -7.97, "asymmetry": 0.0}, "Hf": {"Vzz_1e21_V_per_m2": -5.45, "asymmetry": 0.0, "isotope": "177Hf", "quadrupole_coupling_size_MHz": 444, "highest_NQR_line_MHz": 95.1}, "O1": {"Vzz_1e21_V_per_m2": 0.48, "asymmetry": 0.0, "Vzz_axis": "along c (towards a neighbouring Hf)", "isotope": "17O", "quadrupole_coupling_size_MHz": 0.296, "highest_NQR_line_MHz": 0.089}, "O2": {"Vzz_1e21_V_per_m2": -1.17, "asymmetry": 0.0, "Vzz_axis": "along c (towards a neighbouring Hf)", "isotope": "17O", "quadrupole_coupling_size_MHz": 0.727, "highest_NQR_line_MHz": 0.218}, "O3": {"Vzz_1e21_V_per_m2": -0.53, "asymmetry": 0.74, "Vzz_axis": "along c", "isotope": "17O", "quadrupole_coupling_size_MHz": 0.326, "highest_NQR_line_MHz": 0.09}}}, "ground_state": {"method": "r²SCAN", "program": "dft", "energy_above_hull_meV_per_atom": 0, "magnetic_order": "none"}, "notes_on_the_results": {"notes": ["By Löwdin's projections, O1's p orbital along the axis of Vzz holds 1.66 electrons, and the two across it 1.68 each on average; O2's p orbital along the axis of Vzz holds 1.67 electrons, and the two across it 1.66 each on average; O3's p orbital along the axis of Vzz holds 1.68 electrons, and the two across it 1.66 each on average. These counts move charge from anions to cations, so they compare only between sites with like neighbours, and to about 0.03 electron. In our tests an imbalance of under 0.2 electron followed the gradient poorly."]}, "run_times": {"this_property": ["r²SCAN single point with electric field gradients (12 atoms, 243 k-points): 24 s on 4 vCPUs (Intel Xeon).", "r²SCAN single point (12 atoms, 243 k-points): 18 s on 4 vCPUs (Intel Xeon).", "Together these used 2.8 vCPU-minutes."]}}